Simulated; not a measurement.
{"step": "RhCl(CO)2* + Si* → Rh(CO)2* + SiCl*", "face": "Rh(100)", "about": "Part of a network of reactions for the thermal atomic layer deposition of Rh on itself. The slab was cut from the crystal at rev-vdW-DF2's lattice (a = 3.811 Å), and is 7.6 Å thick, with its lowest 60% of atoms held. In rev-vdW-DF2 its surface energy is 14% above that of the lowest face that was tried, (111). In rev-vdW-DF2's tests of this slab with Cl, CO and an adatom, a finer k-mesh than the energies' moved an energy of adsorption by up to 0.01 eV (0.6%), a wider cell (where the site was the same) by 0.007 eV (0.4%), and more held layers by 0.02 eV (1.1%), where the percentages are of those energies' mean size.", "method": "Plane-wave PAW DFT in our DFT code. rev-vdW-DF2 made the structures and vibrations, from starts that learned potentials proposed, and r²SCAN+rVV10, optB88-vdW and RPBE are single points on those structures. optB88-vdW is close kin to rev-vdW-DF2, so their agreement shows little, and RPBE has no dispersion, so it binds large fragments too weakly. A star marks what is adsorbed. Each fragment is alone in its cell on a clean face, where a film that grows is crowded and rough. Energies are electronic, with no zero-point energy unless they say so. The slab is Rh80, with its lowest 48 atoms held, in a cell of 1.16 nm² by 25 Å, with a dipole correction. Its k-mesh is 2×2 shifted for structures and 3×3 for energies, which are extrapolated from a Gaussian smearing of 0.2 eV. Each energy had a search for lower electronic states. rev-vdW-DF2's also tested for a magnet, and the other methods have spin only where it found one. Wavenumbers are with the slab held still, so by the reduced mass the stretch of a bond to one of its atoms is too low, by up to about half where that atom is much the lighter. Reactants and products are each at their lowest found, and apart, from runs that aren't among those timed here. For a metal complex that any cycle doses, a whole silane, H2, O2, O3 and N2O, that is only among the forms in which it lands from the gas. Atoms count as bonded within 1.22 times the sum of their covalent radii plus 0.1 Å, and hollows of different stacking aren't told apart.", "search": "The learned potential PET-MAD began 18 scans and 40 guesses with the bonds half made, and refined the lowest, which it also tried at 24 other places. Another learned potential climbed from 32 copies of the lowest tops. DFT tried 4 of the lowest paths, and a lower one may exist. Moves between sites and conformers are taken to be faster than the step. One calculator jumped between all these structures, which is the likely cause of any warning on its trajectory's energy.", "known_errors": ["Against 15 barriers of small molecules on Ru, Rh, Ir and NiAl, derived from measurements (three are those of functionals that match molecular beams, one of them RPBE), the mean absolute error was 0.41 eV (46% of the mean size) in rev-vdW-DF2, 0.50 (55%) in r²SCAN+rVV10, 0.35 (39%) in optB88-vdW and 0.16 (18%) in RPBE. On average rev-vdW-DF2 put the 7 from the gas 0.56 eV (77%) too low, the 5 splittings on the surface 0.29 eV (31%) too low and the 3 recombinations 0.28 eV (22%) too high. In rev-vdW-DF2, 29 differences between them of over 0.2 eV (0.87 on average) were 58% off, and 86% had the right sign. So rev-vdW-DF2 missed our pass mark (0.2 eV and 25%, with differences under 50% off and 85% right in sign). RPBE met it. Trends between faces are barely tested. No measured case had a halogen, a precursor or a large ligand, or was on Mo or a silicide.", "In all 26 whole reactions that were checked against tabulated enthalpies (of metal halides, carbonyls and RuO₄), all four methods put the way from the gaseous precursor to the film too far uphill, by a mean 1.6 to 1.9 eV a molecule (47% to 57% of the mean size). Their spread doesn't show this error, and how it's shared among the steps is unknown.", "A random 162 steps were searched again on PET-MAD alone, about three times as hard and from another seed. In rev-vdW-DF2 its top was over 0.1 eV lower (about 14% of a typical barrier) in 24, and that much higher in 11. Only 10 of the lower ones were converged saddles that lead to the products, and those were at most 0.5 eV lower.", "As a test of the program alone, VASP made r²SCAN+rVV10 single points on the same structures for 1099 steps of smaller fragments without spin. Its barriers differed from our DFT code's by a mean 0.004 eV (0.6% of their mean size), and by at most 0.03."], "outcome": "The top is a saddle that was converged on DFT's forces, with a negative curvature along its mode. DFT relaxations from its two sides gave the structures before and after it. Those could stop at 0.05 eV/Å, so either may be a shelf and no true minimum.", "top_above_the_reactants_eV": {"rev-vdW-DF2": 0.82, "r²SCAN+rVV10": 0.99, "optB88-vdW": 0.76, "RPBE": 0.64, "range": "0.35 eV, 44% of their mean size (0.23 eV without RPBE)"}, "reaction_energy_eV": {"rev-vdW-DF2": -0.25, "r²SCAN+rVV10": -0.21, "optB88-vdW": -0.28, "RPBE": -0.61, "range": "0.40 eV, 119% of their mean size (0.07 eV without RPBE)", "signs": "agree"}, "rates": {"about": "By transition-state theory, at kT/h over the highest in free energy of the top and the two sides, with no tunnelling, diffusion or count of equivalent paths. Where two fragments meet, a constant is per site, and is to be multiplied by both coverages. The adsorbate's atoms vibrate harmonically on a rigid slab, with imaginary modes and those under 50 cm⁻¹ raised to that, which understates the entropy of what is loosely bound.", "°C": [200, 300, 400], "forward": {"rev-vdW-DF2_zero_point_change_to_the_top_eV": 0.0, "rev-vdW-DF2_prefactor_over_the_top_at_300_°C_per_s": "9.8e+12", "log10_rate_constant_per_s": {"rev-vdW-DF2": [4.3, 5.8, 6.9], "r²SCAN+rVV10": [2.4, 4.3, 5.6], "optB88-vdW": [4.9, 6.3, 7.3], "RPBE": [6.2, 7.4, 8.3], "range": [3.8, 3.1, 2.7], "range_without_RPBE": [2.5, 2.0, 1.7]}}, "backward": {"rev-vdW-DF2_zero_point_change_to_the_top_eV": -0.01, "rev-vdW-DF2_prefactor_over_the_top_at_300_°C_per_s": "5.9e+12", "log10_rate_constant_per_s": {"rev-vdW-DF2": [1.5, 3.5, 4.9], "r²SCAN+rVV10": [0.1, 2.3, 3.9], "optB88-vdW": [1.8, 3.7, 5.1], "RPBE": [-0.4, 1.9, 3.6], "range": [2.2, 1.8, 1.5], "range_without_RPBE": [1.7, 1.4, 1.2]}}}, "in_rev-vdW-DF2": {"apart": {"RhCl(CO)2*": "Rh to 4 Rh; C to 1 Rh (×2); Cl to 1 Rh", "Si*": "Si to 4 Rh", "Rh(CO)2*": "Rh to 4 Rh; C to 1 Rh (×2)", "SiCl*": "Si to 4 Rh"}, "along_the_path": {"before": {"eV_against_the_top_on_the_structures_mesh": -0.65, "parting_Rh1–Cl6_Å": 2.41, "forming_Cl6–Si7_Å": 4.58, "bonded": "Rh to 4 Rh; C to 1 Rh; Cl to 1 Rh; Si to 4 Rh"}, "top": {"eV_against_the_top_on_the_structures_mesh": 0.0, "parting_Rh1–Cl6_Å": 2.33, "forming_Cl6–Si7_Å": 3.16, "bonded": "Rh to 4 Rh; C to 1 Rh; Si to 4 Rh"}, "after": {"eV_against_the_top_on_the_structures_mesh": -0.65, "parting_Rh1–Cl6_Å": 4.19, "forming_Cl6–Si7_Å": 2.06, "bonded": "Rh to 4 Rh; C to 1 Rh; Si to 4 Rh"}}, "at_the_top": {"bonds_to_the_slab_Å": {"Rh1–Rh(s)": [2.68, 2.7, 2.72, 2.72], "C2–Rh(s)": [1.93], "Si7–Rh(s)": [2.34, 2.35, 2.35, 2.36]}, "own_bonds_Å": {"Rh1–C2": 2.09, "C2–O3": 1.17, "Rh1–C4": 1.87, "C4–O5": 1.15, "Rh1–Cl6": 2.33}, "bader_charge_e": 0.45, "bader_charges_e": {"Rh1": 0.39, "C2": 0.85, "O3": -1.07, "C4": 0.99, "O5": -1.09, "Cl6": -0.44, "Si7": 0.82}, "work_function_eV": {"clean": 5.37, "with_it": 5.89}, "d_band_centre_of_the_bonded_atoms_when_clean_eV": -1.7, "largest_move_of_a_slab_atom_Å": 0.13, "wavenumbers_cm-1": "60i 32 48 50 71 85 89 135 206 249 269 281 297 306 354 358 391 435 452 1839 1994", "structure_Å": "Rh1 0.00 0.00 1.95; C2 -1.51 -1.44 2.05; O3 -1.99 -1.88 3.02; C4 -0.84 1.34 2.95; O5 -1.35 2.17 3.56; Cl6 1.96 -0.24 3.18; Si7 2.68 -2.73 1.37; Rh(s) -1.42 -1.42 0.12; Rh(s) -1.38 1.33 0.03; Rh(s) 1.30 -1.37 0.05; Rh(s) 1.33 1.33 0.01; Rh(s) 1.30 -4.12 0.07; Rh(s) 4.07 -4.12 0.07; Rh(s) 4.05 -1.36 0.05"}}, "run_times": ["a search for a fragment's poses with the learned potential PET-MAD (86 atoms): 1,811 s on 16 vCPUs (Intel Xeon).", "a search for a step's saddles with the learned potential PET-MAD (87 atoms): 2,964 s on 16 vCPUs (AMD EPYC).", "rev-vdW-DF2 search for a saddle and its ends in our DFT code, with the learned potential PET-MAD choosing the steps, 2 runs (87 atoms): 1,924 to 2,494 s each on 16 vCPUs (AMD EPYC, Intel Xeon).", "rev-vdW-DF2 relaxation of a slab in our DFT code (80 atoms): 67 s on 16 vCPUs (Intel Xeon).", "rev-vdW-DF2 single point on a slab in our DFT code, with a search for lower electronic states, 3 runs (80 to 87 atoms): 36 to 509 s each on 16 vCPUs (AMD EPYC).", "r²SCAN+rVV10 single point on a slab in our DFT code, with a search for lower electronic states, 2 runs (80 to 87 atoms): 157 to 627 s each on 16 vCPUs (AMD EPYC, Intel Xeon).", "optB88-vdW single point on a slab in our DFT code, with a search for lower electronic states, 2 runs (80 to 87 atoms): 129 to 134 s each on 16 vCPUs (Intel Xeon).", "RPBE single point on a slab in our DFT code, with a search for lower electronic states, 2 runs (80 to 87 atoms): 102 to 153 s each on 16 vCPUs (Intel Xeon).", "searches for saddles and their ends with a learned potential, and not DFT (87 atoms): 29 s on one shared H100.", "rev-vdW-DF2 force constants of an adsorbate by finite differences in our DFT code, 2 runs (87 atoms): 714 to 1,571 s each on 16 vCPUs (Intel Xeon)."]}